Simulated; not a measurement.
{"formula": "AsOF", "space_group": "Cc", "property": "large polarons", "method": {"name": "r²SCAN+rVV10, by Fröhlich's model and Feynman's solution of it, from the band masses, the Born charges and the vibrations at Γ, with the response to a field in r²SCAN", "program": "dft", "known_error": "In our tests on six simple semiconductors and halides, the electrons' coupling lay within 20% of the value that follows from measurements in five (listed by Devreese, arXiv:cond-mat/0004497) and was half of it in CuCl (whose measured phonon we took from memory), and holes, edges of d or f bands and compounds of Pb, Bi or Po weren't tested."}, "notes": ["Spin–orbit coupling is left out. Where an edge is made of the levels of As, other than s levels, it can change that carrier's mass severalfold, and the other values change with the mass.", "Masses are in electron masses, at the polar phonons' energy from each band edge, and α is the Fröhlich coupling. The model leaves out short-range forces, which can trap a carrier whatever its α.", "Here k is in the reciprocal vectors of the cell that is given.", "The remaining notes are on the crystal's structure and ground state.", "The gap in r²SCAN+rVV10 is typically 20 to 30% too narrow, by our tests."], "caution": "The crystal's structure or ground state is in some doubt; see the notes after the results.", "structure": {"cell": {"a": 4.548, "b": 9.196, "c": 4.556, "beta": 94}, "sites": [["As", "4a", 0, 0.1186, 0], ["O", "4a", 0.0351, 0.0651, 0.374], ["F", "4a", 0.1078, 0.3839, 0.4615]], "relaxed_in": "r²SCAN+rVV10", "starting_structure": "a calculated one from the Alexandria database"}, "values": {"electron_frohlich_coupling": 2.37, "electron_polaron_binding_meV": 149, "electron_polaron_mass_m_e": 1.6, "hole_frohlich_coupling": 3.76, "hole_polaron_binding_meV": 228, "hole_polaron_mass_m_e": null, "mean_longitudinal_polar_phonon_meV": 60}, "ground_state": {"method": "r²SCAN+rVV10", "program": "dft", "energy_above_hull_meV_per_atom": 0, "magnetic_order": "none"}, "notes_on_the_results": {"notes": ["ε∞ is 2.97 and ε₀ is 5.29, and 1/ε∞ − 1/ε₀, as a mean over directions, is 0.146. The longitudinal polar modes that screen most lie between 22 and 102 meV. One mean stands for them only roughly.", "Electrons, at a point near k = (0.44, 0, 0.11): the conductivity mass is 0.92, and α uses ⟨√m⟩² = 1.0. Summed over the polar modes, α is 2.37, and with a mean phonon of 61 meV the length √(ħ/2mω) is 7.8 Å. The polaron is bound by 149 meV, and its mass is 1.6. With the band's anisotropy, the coupling adds to the polaron's mass, to first order, as α = 2.77 would in a round band. By direction and band, the masses run from about 0.48 to 2.9 or more, so one mass stands for them only roughly. Another valley at a point near k = (0.46, 0.02, −0.38), 0.13 eV further from the gap, is left out.", "Holes, at the zone-boundary point k = (0.5, 0.5, 0): the conductivity mass is 2.0, and α uses ⟨√m⟩² = 2.5. Summed over the polar modes, α is 3.76, and with a mean phonon of 57 meV the length √(ħ/2mω) is 5.2 Å. The polaron is bound by 228 meV, and its mass is 6.4. With the band's anisotropy, the coupling adds to the polaron's mass, to first order, as α = 4.85 would in a round band. By direction and band, the masses run from about 1.1 to 26 or more, so one mass stands for them only roughly. So heavy a carrier, with so short a length, may really be a small polaron, which this model doesn't describe. The band is no ellipsoid, and by a rough estimate its warping could change the polaron's mass by over a fifth. So the polaron's mass counts as no value.", "Each band within 0.12 eV of an edge is calculated out to 0.4 Å⁻¹ from it, and interpolated smoothly between the calculated directions. The conductivity mass is from the carriers' mean squared speed in those bands, by Boltzmann's weights. Their kT is set to two fifths of the phonons' energy, so that a parabolic band's current would be carried at that energy.", "For the coupling and the range of masses, a band is taken as a parabola in each direction, which understates α and the polaron's mass where it flattens further out. Where it doesn't reach the phonons' energy, the parabola is fitted where it comes nearest to that, and is rough. In the coupling, a split-off band counts by its Boltzmann factor at 300 K, or is left out if it's over 0.04 eV away and flat in some direction. A polaron's mass is the conductivity mass times the factor that Feynman's whole solution gives for the ellipsoid that best fits its band.", "The remaining notes are on the crystal's structure and ground state.", "Learned potentials relaxed some other structures of this formula and put them higher, and DFT didn't calculate them, so one may still be lower."]}, "run_times": {"this_property": ["r²SCAN+rVV10 finite-difference Γ-point phonons with their ground state (6 atoms, 90 k-points): 27 s on 16 vCPUs (AMD EPYC).", "r²SCAN DFPT permittivity and Born charges with their ground state (6 atoms, 90 k-points, further k-points of its own for the field's response): 24 s on 4 vCPUs (AMD EPYC).", "r²SCAN+rVV10 single point with band energies, 6 runs (6 atoms, 90 k-points): from 6 s (bands at 1 k-point) to 16 s (bands at 190 k-points) on 4 vCPUs (AMD EPYC), summing to 57 s.", "r²SCAN+rVV10 single point with band energies (6 atoms, 90 k-points, bands at 190 k-points): 15 s on 4 vCPUs (Intel Xeon).", "Together these used 14 vCPU-minutes."]}}